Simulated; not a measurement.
{"formula": "AcPtBr", "space_group": "P-3m1", "property": "band gap", "method": {"name": "HSE06, without phonons or spin–orbit coupling, but for the values that name the coupling", "program": "dft", "known_error": "In our tests on nine compounds of Pd, Pt or Ir without moments, none an oxide, fluoride or chloride, HSE06 missed the measured gap by 0.3 eV on average, either way."}, "notes": ["HSE06's band edges were sought on its k-mesh, at points where the ground state's bands lie at or near their edges, and where its own levels pointed to a narrower gap. So a place that symmetry doesn't fix is usually taken from those bands, and is only rough.", "The change that spin–orbit coupling makes to the gap is from HSE06 made self-consistent with it.", "Coordinates of k are in the reciprocal axes of the conventional cell."], "values": {"band_gap_eV": 1.1, "gap_type": "indirect", "valence_top_at": "near k = (0.17, 0.17, 0)", "conduction_bottom_at": "K", "least_direct_gap_eV": 1.37, "least_direct_gap_at": "near k = (0, 0.33, 0.35)", "band_gap_with_spin_orbit_eV": 1.07, "least_direct_gap_with_spin_orbit_eV": 1.32}, "structure": {"cell": {"a": 4.484, "c": 10.852}, "sites": [["Pt", "2d", "1/3", "2/3", 0.0358], ["Ac", "2c", 0, 0, 0.1867], ["Br", "2d", "1/3", "2/3", 0.6361]], "relaxed_in": "r²SCAN+rVV10", "starting_structure": "a calculated one from the Alexandria database"}, "ground_state": {"method": "r²SCAN+rVV10", "program": "dft", "energy_above_hull_meV_per_atom": 54, "band_gap_eV": 1.11, "band_gap_with_spin_orbit_eV": 1.07, "magnetic_order": "none"}, "notes_on_the_results": {"notes": ["The remaining notes are on the crystal's structure and ground state.", "The crystal's relaxation began in space group C2/m with 6 atoms in the primitive cell, and ended within 0.03 Å of the higher symmetry of space group P-3m1."]}, "run_times": {"this_property": ["HSE06 single point with band energies, 2 runs (6 atoms): 9 s (30 k-points, bands at 4 k-points) and 18 s (72 k-points, bands at 7 k-points) on 16 vCPUs (AMD EPYC).", "HSE06+SOC single point with band energies (6 atoms, 30 k-points, bands at 4 k-points): 6.0 min on 32 vCPUs (Intel Xeon).", "Together these used 3.3 vCPU-hours."]}}